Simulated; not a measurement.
{"material": "amorphous Sn₁₃Sb₆Ge₅Se₇₆", "nominal_atomic_percent": {"Ge": 5.0, "Sb": 6.0, "Se": 76.0, "Sn": 13.0}, "how_its_cells_were_made": "A learned potential (a NEP) cooled 6 melts of about 100 atoms (starting temperature 1200 K) at 0.7 K/ps, under 0.3 GPa, and another, PET-MAD, annealed them. VASP, in r²SCAN+rVV10 without spin, then relaxed each glass's atoms and volume at 0 K. The melts were cooled under a load, which was chosen to bring six trial glasses near their measured densities. So fast a quench leaves more disorder than a real glass has, and the composition may really crystallise or unmix.", "cell": "Number 6 of 6. One cell's values scatter about the glass's.", "atoms_in_the_cell": {"Ge": 5, "Sb": 6, "Se": 76, "Sn": 13}, "structure": {"method": "A learned potential's quench, last relaxed in r²SCAN+rVV10 by our DFT code.", "cubic_cell_side_angstrom": 14.486, "positions_angstrom": {"Ge": [[9.55, 5.91, 8.55], [4.15, 6.37, 6.91], [11.74, 11.08, 6.96], [5.65, 8.67, 0.64], [11.28, 4.41, 13.78]], "Sb": [[6.22, 13.7, 7.44], [13.24, 12.58, 14.01], [1.78, 10.88, 4.67], [0.44, 7.02, 3.72], [7.51, 11.84, 0.79], [6.8, 4.08, 8.08]], "Se": [[6.88, 14.28, 0.08], [12.66, 1.36, 3.65], [11.87, 2.52, 7.35], [5.49, 2.1, 2.66], [11.51, 9.97, 4.87], [12.03, 10.2, 14.34], [3.04, 4.21, 12.72], [4.58, 8.65, 6.42], [10.82, 6.68, 14.05], [8.76, 8.11, 8.98], [13.5, 12.31, 2.36], [5.37, 6.11, 8.92], [4.58, 12.08, 12.33], [8.47, 5.43, 6.52], [1.21, 10.76, 13.07], [5.06, 1.14, 4.8], [3.47, 2.16, 11.73], [13.45, 7.86, 11.35], [7.97, 9.68, 3.51], [9.74, 11.86, 7.91], [2.69, 3.44, 7.71], [13.32, 12.8, 6.38], [10.3, 8.09, 5.51], [12.95, 4.69, 5.0], [1.01, 0.94, 5.51], [0.01, 8.17, 6.07], [7.58, 4.79, 13.71], [8.58, 1.21, 2.51], [5.13, 5.12, 5.13], [9.83, 8.55, 11.02], [4.85, 0.53, 1.04], [1.31, 9.07, 2.24], [8.84, 12.28, 11.8], [6.97, 0.75, 11.12], [3.56, 8.91, 4.3], [0.35, 7.11, 13.07], [1.7, 3.48, 3.42], [1.84, 13.62, 10.93], [0.63, 0.67, 12.34], [14.18, 4.2, 10.77], [7.86, 0.6, 8.94], [3.44, 11.83, 6.48], [7.52, 8.81, 13.57], [1.83, 10.56, 9.2], [1.68, 13.97, 14.24], [12.6, 12.27, 11.13], [6.15, 7.02, 2.21], [9.37, 8.99, 1.71], [1.55, 1.31, 1.29], [11.38, 14.45, 14.03], [9.02, 2.03, 4.68], [8.61, 4.29, 9.98], [6.09, 11.34, 8.53], [5.79, 2.77, 11.22], [12.72, 7.54, 2.44], [9.26, 14.48, 5.88], [13.49, 3.78, 12.97], [1.88, 5.62, 7.17], [9.23, 3.16, 13.63], [3.73, 7.85, 14.03], [14.26, 2.04, 9.86], [11.91, 5.73, 8.7], [4.13, 4.31, 0.36], [2.9, 8.63, 10.02], [5.2, 10.88, 1.42], [12.48, 9.55, 8.59], [9.18, 5.13, 3.15], [6.28, 8.78, 11.49], [2.65, 12.56, 2.89], [8.2, 12.04, 3.37], [11.11, 12.38, 2.95], [11.99, 1.55, 9.47], [0.47, 13.45, 8.99], [12.37, 3.43, 1.24], [4.24, 0.62, 8.41], [2.58, 5.11, 1.92]], "Sn": [[8.51, 6.48, 1.05], [11.67, 5.25, 2.86], [10.92, 0.28, 2.02], [12.34, 6.81, 6.41], [14.29, 10.27, 10.78], [3.5, 3.12, 5.29], [11.82, 0.37, 5.92], [0.68, 14.23, 3.18], [3.65, 9.67, 12.25], [6.64, 11.34, 11.0], [14.3, 9.06, 0.15], [10.54, 10.91, 10.21], [2.31, 13.95, 7.21]]}}, "density": {"method": "The volume that VASP's r²SCAN+rVV10 gave after the learned potential's quench.", "known_error": "It was about 4% under the measured density in 32 chalcogenide glasses and films.", "g_per_cm3": 4.72}, "thermal_conductivity": {"method": "Calculated by the harmonic theory of Allen and Feldman, in r²SCAN+rVV10 without spin, by our plane-wave PAW DFT code. That relaxed the cell's atoms again at its volume, to 0.003 eV/Å, and found its force constants by perturbation theory, at 300 eV and Γ. They were interpolated to 4×4×4 wavevectors, with the long-ranged forces of the Born charges. A mode's diffusivity sums its couplings to the others by the heat flux, and we gave that sum's delta function a Gaussian's standard deviation of 0.35 meV, which is four spacings of the lower half of the modes. The modes have Bose–Einstein statistics, and the structure is frozen at every temperature. Anharmonicity, the long free paths of sound waves, any electrons' heat and a film's interfaces are left out.", "known_error": "It usually reads low, and it failed its check on changes. For about 35 chalcogenide glasses and films at room temperature, it gave a median of about 0.75 of the measured value, and 0.6 to 1.15 for eight in ten. Most bulk selenides read about 0.7, as did Ge₂Sb₂Te₅, the best-measured film, while one laboratory's films and two Te-rich glasses mostly read high. It followed the changes among bulk Ge–Ga–Se glasses, but among like tellurides it did worse than assuming none. Other temperatures are unchecked, and many such glasses soften or crystallise below 600 K.", "at_300_k_w_per_m_k": 0.137, "along_x_y_and_z_at_300_k_w_per_m_k": [0.134, 0.126, 0.15], "by_temperature_w_per_m_k": {"100 K": 0.124, "150 K": 0.131, "200 K": 0.134, "250 K": 0.136, "300 K": 0.137, "400 K": 0.137, "500 K": 0.138, "600 K": 0.138}}, "dielectric_response": {"method": "Perturbation theory in r²SCAN+rVV10 by our DFT code, on one shifted k-point, with the ions' part from the harmonic modes at Γ. One soft mode can dominate that part in a cell.", "known_error": "These weren't checked against measurements, and defect levels in a quenched cell's gap can inflate them. In 99 chalcogenide cells the electronic constant was a median 6% above that of a method in VASP, and the static one 9%.", "electronic_dielectric_constant": 8.4, "static_dielectric_constant": 15.0, "mean_born_charges_e": {"Ge": 2.43, "Sb": 2.78, "Se": -0.92, "Sn": 3.17}}, "run_times": ["r²SCAN+rVV10 relaxation, perturbation theory with a field and Allen–Feldman sums in our DFT code (100 atoms): 1,068 s on 16 vCPUs (AMD EPYC)."]}